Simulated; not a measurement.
{"formula": "In2CrTiF8", "space_group": "P-1", "property": "altermagnetism and spin splitting", "method": {"name": "r²SCAN+U+rVV10 (U = 1 eV on Cr and 1.4 eV on Ti)", "program": "dft", "known_error": "Its classing of a given order agreed with a second analysis for all 137 antiferromagnets in our tests, so it is as sure as the calculated order and structure."}, "notes": ["The remaining notes are on the crystal's structure and ground state.", "In our tests on five chlorides and bromides, the gap in r²SCAN with a U was up to 1.5 eV too narrow. We have tested no fluoride, whose gap may be several eV too narrow.", "r²SCAN+U+rVV10 can choose the wrong magnetic order, or give one to a crystal that really has none."], "caution": "The crystal's structure or ground state is in some doubt; see the notes after the results.", "structure": {"cell": {"a": 5.033, "b": 7.09, "c": 5.421, "alpha": 106.63, "beta": 89.7, "gamma": 111.28}, "sites": [["In", "2i", 0.2744, 0.4983, 0.2421], ["Cr", "1d", 0.5, 0, 0], ["Ti", "1b", 0, 0, 0.5], ["F", "2i", 0.2162, 0.7213, 0.9373], ["F", "2i", -0.0047, 0.7203, 0.4334], ["F", "2i", 0.3666, 0.0867, 0.3315], ["F", "2i", 0.2366, 0.0831, 0.8422]], "relaxed_in": "r²SCAN+U+rVV10 (U = 1 eV on Cr and 1.4 eV on Ti)", "starting_structure": "a calculated one from the Alexandria database"}, "values": {"is_altermagnet": false, "largest_spin_moment_within_a_sphere_μB": 2.41}, "ground_state": {"method": "r²SCAN+U+rVV10", "program": "dft", "energy_above_hull_meV_per_atom": 0, "magnetic_order": "antiferromagnetic"}, "notes_on_the_results": {"notes": ["In the calculated order, spins are parallel out to 3.69 Å, and opposed in all of the Cr–Ti pairs at 3.71 Å and in all of the Cr–Cr pairs at 5.03 Å. The real crystal's pattern can be another.", "It isn't an altermagnet, since a translation takes one spin's atoms to the other's, which makes the two spins' bands the same at every k-point. None of the orders that were searched is one.", "The remaining notes are on the crystal's structure and ground state.", "The crystal's strongest bonds, judged by their lengths, formed layers before its relaxation, and now form a three-dimensional network."]}}